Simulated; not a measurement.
{"formula": "Sc5Au", "space_group": "C2/m", "property": "plasma frequency and Fermi velocity", "method": {"name": "r²SCAN", "program": "The DFT code and BoltzTraP2 26.3.1", "known_error": "In our tests on 28 metals, its plasma frequencies missed the measured ones by 13% in the median and were mostly too high, most of all in the magnets Fe and FeSn, at 1.7 and 2.6 times the measured."}, "notes": ["BoltzTraP2 interpolated the bands from 1102 irreducible k-points. The sums over the Fermi surface are at 300 K, without spin–orbit coupling. The plasma frequency is Drude's, unscreened. All electrons are taken to have one mean free path λ, which isn't calculated. Correlations that make electrons heavier are left out.", "These are the figures of the magnetic order that is given, and can change much with that order.", "The remaining notes are on the crystal's structure and ground state.", "r²SCAN can give a metal moments that are too large, or that the real one lacks, and can choose the wrong order."], "values": {"plasma_frequency_eV": 2.58, "rms_fermi_velocity_1e5_m_per_s": 2.62, "resistivity_times_mean_free_path_1e-16_ohm_m2": 21.9, "lowest_plasma_frequency_eV": 1.83, "highest_plasma_frequency_eV": 3.21, "resistivity_times_mean_free_path_along_best_axis_1e-16_ohm_m2": 14.9, "resistivity_times_mean_free_path_along_worst_axis_1e-16_ohm_m2": 37.2, "spin_polarisation_of_current_percent": -20}, "structure": {"cell": {"a": 11.217, "b": 3.428, "c": 7.831, "beta": 112.68}, "sites": [["Sc", "2a", 0, 0, 0], ["Sc", "4i", 0.3268, 0, 0.1958], ["Sc", "4i", 0.357, 0, 0.6371], ["Au", "2c", 0, 0, 0.5]], "relaxed_in": "r²SCAN", "starting_structure": "a calculated one from the Alexandria database"}, "ground_state": {"method": "r²SCAN", "program": "dft", "energy_above_hull_meV_per_atom": 105, "magnetic_order": "ferromagnetic"}, "notes_on_the_results": {"notes": ["The plasma frequency is 3.21 eV along b, 2.49 at 2° from a and 1.83 at 2° from the normal to the ab plane, with a root mean square of 2.58.", "The resistivity times λ is 14.9 × 10⁻¹⁶ Ω m² along b, 23.2 at 6° from a and 37.2 at 6° from the normal to the ab plane, with a harmonic mean of 21.9.", "The mean plasma frequency is 1.63 eV for the majority spin and 1.99 eV for the minority spin, which add in squares. In these sums the two spins have 0.57 and 0.29 states per eV and atom, with root-mean-square velocities of 2.04 and 3.50 × 10⁵ m/s. With one relaxation time, the current's spin polarisation is 20%, in favour of the minority spin."]}, "run_times": {"this_property": ["r²SCAN single point with band energies, 5 runs (6 atoms, 900 k-points, spin-polarised): from 40 s (bands at 144 k-points) to 71 s (bands at 1,102 k-points) on 16 vCPUs (Intel Xeon), summing to 4.6 min.", "BoltzTraP2, band interpolation and Boltzmann transport, 3 runs (6 atoms, 11 bands): from 5 s (144 irreducible k-points) to 8 s (1,102 irreducible k-points) on 4 vCPUs (AMD EPYC), summing to 19 s.", "Together these used 75 vCPU-minutes."]}}